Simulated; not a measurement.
{"formula": "CaLaIrGe2", "space_group": "C2/m", "property": "plasma frequency and Fermi velocity", "method": {"name": "r²SCAN", "program": "The DFT code and BoltzTraP2 26.3.1", "known_error": "In our tests on 28 metals, its plasma frequencies missed the measured ones by 13% in the median and were mostly too high, most of all in the magnets Fe and FeSn, at 1.7 and 2.6 times the measured."}, "notes": ["BoltzTraP2 interpolated the bands from 707 irreducible k-points. The sums over the Fermi surface are at 300 K, without spin–orbit coupling. The plasma frequency is Drude's, unscreened. All electrons are taken to have one mean free path λ, which isn't calculated. Correlations that make electrons heavier are left out."], "structure": {"cell": {"a": 11.102, "b": 4.339, "c": 10.619, "beta": 117.04}, "sites": [["Ca", "4i", 0.0092, 0, 0.3366], ["La", "4i", 0.1945, 0, 0.1186], ["Ir", "4i", 0.2748, 0, 0.6631], ["Ge", "4i", 0.3321, 0, 0.4474], ["Ge", "4i", 0.4892, 0, 0.1195]], "relaxed_in": "r²SCAN", "starting_structure": "a calculated one, made by putting other elements into a structure from the Materials Project or the Crystallography Open Database and relaxing it with the learned potential PET-OMat"}, "values": {"plasma_frequency_eV": 3.03, "rms_fermi_velocity_1e5_m_per_s": 4.14, "resistivity_times_mean_free_path_1e-16_ohm_m2": 24.8, "lowest_plasma_frequency_eV": 1.65, "highest_plasma_frequency_eV": 4.1, "resistivity_times_mean_free_path_along_best_axis_1e-16_ohm_m2": 14.9, "resistivity_times_mean_free_path_along_worst_axis_1e-16_ohm_m2": 64.0}, "ground_state": {"method": "r²SCAN", "program": "dft", "energy_above_hull_meV_per_atom": 56, "magnetic_order": "none"}, "notes_on_the_results": {"notes": ["The plasma frequency is 4.10 eV along b, 2.84 at 16° from the normal to the ab plane and 1.65 at 16° from a, with a root mean square of 3.03. On their own k-mesh, these sums have 0.47 states per eV and atom at the Fermi level.", "The resistivity times λ is 14.9 × 10⁻¹⁶ Ω m² along b, 25.9 at 17° from the normal to the ab plane and 64.0 at 17° from a, with a harmonic mean of 24.8."]}, "run_times": {"this_property": ["r²SCAN single point with band energies, 5 runs (10 atoms, 240 k-points): from 13 s (bands at 112 k-points) to 36 s (bands at 707 k-points) on 16 vCPUs (AMD EPYC), summing to 2.0 min.", "BoltzTraP2, band interpolation and Boltzmann transport, 3 runs (10 atoms, 6 bands): from 4 s (112 irreducible k-points) to 6 s (707 irreducible k-points) on 4 vCPUs (AMD EPYC), summing to 14 s.", "Together these used 33 vCPU-minutes."]}}